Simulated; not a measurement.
{"material": "amorphous Si₀.₉Be₀.₁O₁.₉ on Si", "family": "amorphous insulators on silicon, germanium and other cubic channels", "design": {"channel": "Si", "host": "Si", "guest": "Be", "share": 0.1, "nitrogen": 0}, "what": "one periodic stack of amorphous Si₀.₉Be₀.₁O₁.₉ and Si(001), with two interfaces", "formula": "Be4O100Si128", "method": "A stack is periodic, with two abrupt interfaces on Si(001), and has no native oxide, interlayer, hydrogen or fixed charge. The insulator has just enough extra anions to take the electrons of the faces' cut bonds. The insulator was melted and quenched between the faces by the learned potential PET-MAD, with every mass set to 25 u, under restraints that keep the channel whole, its back bonds free of anions, the anions apart and the film unpolarised. Then r²SCAN relaxed it for up to about eight steps at one k-point, with the channel's inner planes held, and lined up the two sides by the potentials at their atoms. The insulator's edges are medians over 6 cells of the glass alone, which PET-MAD quenched and r²SCAN relaxed. They are from PBE0 with 1/ε∞ of exact exchange, in one snapshot of PET-MAD's zero-point and 300 K vibrations. The channel's edges are HSE06's at r²SCAN's lattice, with the valence edge raised as spin–orbit coupling raises r²SCAN's. The code is our DFT code, but for the channel's lattice and spin–orbit shift and the glass's ε∞, which are VASP's.", "check_against_measurements": {"summary": "This method failed its check, against internal photoemission from one group on 12 channels and photoemission from seven groups on silicon. Between channels, a change in the insulator's conduction edge over the channel's valence edge was 0.68 eV off (root mean square), where 0.5 was allowed and predicting no change gives 0.70. A change of insulator was 0.69 eV off for electrons, against 0.64, and 0.87 for holes, against 0.92. Without silica, both were about twice as far off as predicting no change. Against internal photoemission, the conduction edges of insulators other than silica lay 0.5 eV too low on silicon, on average, and 0.5 eV too high on germanium. Barriers for holes were 0.7 eV too high on average, and Al₂O₃'s and HfO₂'s on silicon 0.9 to 2.3 eV too high. Nine of the alloy channels weren't compared, SiGe among them. The channel's gap, which the barrier for electrons subtracts, is unchecked, as are the density, the permittivity and the bonds.", "properties": {}}, "caveats": ["The potential feels no long-range field, and it sets where the ions near the interface end up, and so the interface's dipole. Melting eight pairs again in r²SCAN moved their mean barriers by up to 0.7 eV, and the standard errors leave that out.", "A stack has a gap if r²SCAN gives it over 0.3 eV at its one k-point. The others are averaged in, and the mean is unsound if they are the majority.", "By our own rule, a cell is partly crystallised if its cations' strongest Bragg peak is over half a perfect crystal's. Glassy ones have 0.15 to 0.4 of it, and some lie between.", "The hybrid's gaps of these glasses can miss those of real films by about 2 eV either way. Silica's is 9.9 eV against a measured 8.9 (Afanas'ev and Stesmans, 2000)."], "against_photoemission": "This very pair wasn't compared. In the check's SiO₂ on Si, the insulator's conduction edge over the channel's valence edge is 0.11 eV below the median of 3 series of measurements (whose values span 0.2 eV), and the barrier for holes is 1.13 eV above the median of 5 series of measurements (whose values span 0.5 eV). This design may miss by another amount.", "this_stack": {"electron_barrier_ev": 2.392, "hole_barrier_ev": 6.006, "r2scan_gap_at_one_k_point_ev": 0.354}, "mean_of_all_stacks": {"electron_barrier_ev": 3.124, "hole_barrier_ev": 5.275, "percent_with_a_gap": 60.0}, "partly_crystallised": false, "strongest_bragg_peak_of_the_cations": 0.157, "mean_atom_of_the_channel_faces": {"bonds_to_insulator_anions": 2.0, "bonds_to_insulator_cations": 0.0, "bonds_along_the_face": 0.0, "share_with_under_four_bonds": 0.062}, "largest_force_left_ev_angstrom": 0.087, "quench_ps": 13.8, "structure_from_learned_potential": {"lattice_angstrom": [[10.88, 0.0, 0.0], [0.0, 10.88, 0.0], [0.0, 0.0, 31.599]], "sites_fractional": [["Si", 0.0089, 0.0059, 0.4258], ["Si", 0.2082, 0.2157, 0.4354], ["Si", 0.9919, 0.453, 0.4359], ["Si", 0.2417, 0.7981, 0.4581], ["Si", 0.473, 0.9685, 0.4339], ["Si", 0.7679, 0.2676, 0.427], ["Si", 0.5189, 0.5277, 0.4312], ["Si", 0.7268, 0.7159, 0.4165], ["Si", 0.1224, 0.3595, 0.3865], ["Si", 0.3681, 0.1201, 0.3935], ["Si", 0.1343, 0.8608, 0.3925], ["Si", 0.3805, 0.6167, 0.3838], ["Si", 0.6188, 0.3762, 0.3894], ["Si", 0.8729, 0.1232, 0.3849], ["Si", 0.6174, 0.8753, 0.3865], ["Si", 0.8934, 0.6107, 0.3912], ["Si", 0.9967, 0.2467, 0.3421], ["Si", 0.2506, 0.9952, 0.347], ["Si", 0.0035, 0.7469, 0.3469], ["Si", 0.2459, 0.4947, 0.3453], ["Si", 0.4939, 0.2466, 0.3474], ["Si", 0.7466, 0.998, 0.3441], ["Si", 0.4963, 0.7479, 0.3429], ["Si", 0.7492, 0.4997, 0.346], ["Si", 0.125, 0.125, 0.3013], ["Si", 0.375, 0.375, 0.3013], ["Si", 0.125, 0.625, 0.3013], ["Si", 0.375, 0.875, 0.3013], ["Si", 0.625, 0.125, 0.3013], ["Si", 0.875, 0.375, 0.3013], ["Si", 0.625, 0.625, 0.3013], ["Si", 0.875, 0.875, 0.3013], ["Si", 0.0, 0.0, 0.2582], ["Si", 0.25, 0.25, 0.2582], ["Si", 0.0, 0.5, 0.2582], ["Si", 0.25, 0.75, 0.2582], ["Si", 0.5, 0.0, 0.2582], ["Si", 0.75, 0.25, 0.2582], ["Si", 0.5, 0.5, 0.2582], ["Si", 0.75, 0.75, 0.2582], ["Si", 0.125, 0.375, 0.2152], ["Si", 0.375, 0.125, 0.2152], ["Si", 0.125, 0.875, 0.2152], ["Si", 0.375, 0.625, 0.2152], ["Si", 0.625, 0.375, 0.2152], ["Si", 0.875, 0.125, 0.2152], ["Si", 0.625, 0.875, 0.2152], ["Si", 0.875, 0.625, 0.2152], ["Si", 0.0, 0.25, 0.1722], ["Si", 0.25, 0.0, 0.1722], ["Si", 0.0, 0.75, 0.1722], ["Si", 0.25, 0.5, 0.1722], ["Si", 0.5, 0.25, 0.1722], ["Si", 0.75, 0.0, 0.1722], ["Si", 0.5, 0.75, 0.1722], ["Si", 0.75, 0.5, 0.1722], ["Si", 0.125, 0.125, 0.1291], ["Si", 0.375, 0.375, 0.1291], ["Si", 0.125, 0.625, 0.1291], ["Si", 0.375, 0.875, 0.1291], ["Si", 0.625, 0.125, 0.1291], ["Si", 0.875, 0.375, 0.1291], ["Si", 0.625, 0.625, 0.1291], ["Si", 0.875, 0.875, 0.1291], ["Si", 0.0024, 0.9936, 0.0873], ["Si", 0.2423, 0.262, 0.0884], ["Si", 0.9953, 0.5021, 0.0864], ["Si", 0.257, 0.7431, 0.0849], ["Si", 0.5004, 0.996, 0.0866], ["Si", 0.7504, 0.2491, 0.0847], ["Si", 0.4979, 0.4957, 0.0844], ["Si", 0.7451, 0.7582, 0.0874], ["Si", 0.1111, 0.3724, 0.0421], ["Si", 0.3721, 0.1349, 0.0516], ["Si", 0.1278, 0.8691, 0.0449], ["Si", 0.368, 0.6065, 0.0379], ["Si", 0.6241, 0.376, 0.0401], ["Si", 0.872, 0.108, 0.0444], ["Si", 0.6185, 0.8671, 0.0402], ["Si", 0.8715, 0.6366, 0.0468], ["Si", 0.9987, 0.2261, 0.0026], ["Si", 0.218, 0.0397, 0.013], ["Si", 0.0251, 0.7219, 0.0032], ["Si", 0.215, 0.4975, 0.9931], ["Si", 0.5276, 0.2059, 0.0051], ["Si", 0.7393, 0.0005, 0.9972], ["Si", 0.5075, 0.7237, 0.9983], ["Si", 0.7286, 0.5383, 0.0047], ["Si", 0.8293, 0.3758, 0.9396], ["O", 0.8041, 0.4536, 0.812], ["O", 0.2319, 0.4315, 0.9462], ["O", 0.508, 0.9055, 0.5503], ["O", 0.6951, 0.2403, 0.6451], ["Si", 0.3467, 0.5774, 0.5017], ["O", 0.3685, 0.7511, 0.8808], ["O", 0.4115, 0.4058, 0.8076], ["Si", 0.3698, 0.5359, 0.7845], ["O", 0.831, 0.4972, 0.9694], ["Si", 0.974, 0.4884, 0.6794], ["O", 0.9768, 0.1117, 0.764], ["Si", 0.5821, 0.3603, 0.9027], ["O", 0.3855, 0.1541, 0.8212], ["O", 0.2341, 0.8298, 0.6699], ["O", 0.2257, 0.2803, 0.7763], ["O", 0.821, 0.6858, 0.7251], ["O", 0.9913, 0.9729, 0.9117], ["O", 0.8796, 0.0867, 0.5194], ["O", 0.87, 0.3673, 0.4428], ["Si", 0.877, 0.9405, 0.5086], ["Si", 0.3001, 0.3443, 0.9105], ["Be", 0.1795, 0.4057, 0.4975], ["Si", 0.6737, 0.1501, 0.8513], ["O", 0.7094, 0.7698, 0.6519], ["O", 0.4055, 0.6858, 0.5308], ["O", 0.8306, 0.8654, 0.865], ["O", 0.3716, 0.8695, 0.4509], ["O", 0.9539, 0.4762, 0.5734], ["O", 0.5446, 0.0364, 0.6833], ["O", 0.5809, 0.2298, 0.8795], ["O", 0.6469, 0.1166, 0.0035], ["O", 0.1396, 0.1906, 0.7042], ["O", 0.453, 0.2059, 0.6382], ["O", 0.8516, 0.4022, 0.6763], ["Si", 0.7637, 0.181, 0.5172], ["O", 0.312, 0.0096, 0.9748], ["O", 0.2389, 0.4139, 0.7061], ["Si", 0.4697, 0.0312, 0.8108], ["O", 0.7705, 0.9683, 0.9465], ["Si", 0.117, 0.8767, 0.5475], ["O", 0.382, 0.7745, 0.6081], ["O", 0.8421, 0.2942, 0.7488], ["O", 0.1521, 0.9415, 0.7474], ["O", 0.742, 0.0741, 0.7322], ["O", 0.0699, 0.264, 0.5518], ["Si", 0.0617, 0.84, 0.9198], ["O", 0.4351, 0.7878, 0.959], ["O", 0.5218, 0.0355, 0.7635], ["O", 0.954, 0.6046, 0.6478], ["O", 0.2996, 0.2007, 0.5705], ["Si", 0.5594, 0.4862, 0.7181], ["O", 0.5932, 0.703, 0.5804], ["O", 0.5943, 0.032, 0.8396], ["O", 0.237, 0.2892, 0.4775], ["O", 0.1859, 0.8391, 0.5042], ["O", 0.4282, 0.6523, 0.8085], ["Si", 0.0241, 0.9735, 0.7726], ["O", 0.6371, 0.4684, 0.8734], ["O", 0.9269, 0.9264, 0.4606], ["O", 0.4422, 0.3925, 0.9154], ["O", 0.4793, 0.1787, 0.9571], ["Si", 0.6071, 0.9771, 0.5212], ["O", 0.9237, 0.2757, 0.9602], ["O", 0.2707, 0.6524, 0.4642], ["O", 0.1504, 0.0206, 0.5558], ["O", 0.2049, 0.8447, 0.9316], ["O", 0.9703, 0.8706, 0.5401], ["Si", 0.3824, 0.2867, 0.5995], ["Si", 0.836, 0.2757, 0.6516], ["Be", 0.1524, 0.5021, 0.7424], ["O", 0.9117, 0.8954, 0.7517], ["O", 0.2975, 0.3834, 0.6235], ["Be", 0.448, 0.1331, 0.6824], ["O", 0.8431, 0.7097, 0.5841], ["O", 0.631, 0.6279, 0.4417], ["O", 0.1074, 0.1046, 0.4467], ["Si", 0.0638, 0.1183, 0.6691], ["O", 0.0561, 0.7451, 0.7172], ["O", 0.5459, 0.0099, 0.4763], ["Si", 0.1559, 0.1576, 0.5734], ["Si", 0.3695, 0.0953, 0.9379], ["O", 0.9819, 0.784, 0.9588], ["O", 0.6453, 0.8516, 0.7275], ["O", 0.401, 0.9815, 0.9063], ["O", 0.0598, 0.4665, 0.4801], ["O", 0.262, 0.4847, 0.5267], ["O", 0.028, 0.9335, 0.8218], ["O", 0.8647, 0.412, 0.8917], ["O", 0.6827, 0.3379, 0.9412], ["O", 0.7068, 0.2335, 0.8107], ["Si", 0.8866, 0.5767, 0.6026], ["Si", 0.5679, 0.3112, 0.6375], ["O", 0.5438, 0.405, 0.6753], ["O", 0.8199, 0.3074, 0.5359], ["Si", 0.2519, 0.2671, 0.7257], ["Si", 0.247, 0.7472, 0.6266], ["Si", 0.9609, 0.807, 0.8393], ["O", 0.4053, 0.8992, 0.8183], ["O", 0.0473, 0.9732, 0.676], ["Si", 0.3209, 0.2902, 0.817], ["O", 0.0213, 0.5107, 0.7263], ["O", 0.2315, 0.605, 0.6444], ["Si", 0.8622, 0.1549, 0.7356], ["Si", 0.6118, 0.9972, 0.7255], ["O", 0.6519, 0.1089, 0.5418], ["O", 0.9058, 0.26, 0.6084], ["O", 0.6216, 0.6297, 0.9845], ["O", 0.9133, 0.1685, 0.6821], ["Si", 0.6966, 0.7349, 0.7016], ["O", 0.1518, 0.7913, 0.5891], ["O", 0.2759, 0.2004, 0.9228], ["O", 0.4566, 0.5028, 0.477], ["O", 0.0764, 0.4121, 0.6515], ["Si", 0.7104, 0.6885, 0.6089], ["O", 0.1196, 0.6126, 0.9886], ["O", 0.2244, 0.5491, 0.7786], ["O", 0.43, 0.5231, 0.7377], ["O", 0.948, 0.7141, 0.799], ["O", 0.1105, 0.1286, 0.9925], ["O", 0.6137, 0.6149, 0.7032], ["O", 0.1163, 0.1489, 0.6234], ["Si", 0.4685, 0.7686, 0.5663], ["Si", 0.2159, 0.4603, 0.6551], ["O", 0.734, 0.8961, 0.514], ["Si", 0.7437, 0.3515, 0.7818], ["O", 0.5943, 0.7745, 0.8523], ["Si", 0.3522, 0.8423, 0.9201], ["Si", 0.9352, 0.7476, 0.7482], ["Si", 0.9404, 0.3303, 0.5647], ["O", 0.8042, 0.6409, 0.8661], ["O", 0.0443, 0.7568, 0.8775], ["Si", 0.4541, 0.7688, 0.8387], ["Si", 0.8446, 0.9821, 0.9014], ["Be", 0.7235, 0.7526, 0.8616], ["O", 0.7956, 0.1045, 0.8777], ["O", 0.6373, 0.4109, 0.753], ["O", 0.2554, 0.3377, 0.8613], ["O", 0.5166, 0.3537, 0.5905], ["O", 0.7134, 0.2057, 0.4702], ["O", 0.3772, 0.2031, 0.7155], ["Si", 0.7798, 0.4987, 0.8602], ["O", 0.7422, 0.5403, 0.616], ["Si", 0.1269, 0.8691, 0.7022]]}, "structure_after_r2scan": {"lattice_angstrom": [[10.88, 0.0, 0.0], [0.0, 10.88, 0.0], [0.0, 0.0, 31.599]], "sites_fractional": [["Si", 0.0089, 0.0202, 0.4244], ["Si", 0.211, 0.2272, 0.4325], ["Si", 0.9934, 0.462, 0.4328], ["Si", 0.2403, 0.8175, 0.4578], ["Si", 0.4765, 0.9749, 0.4327], ["Si", 0.7643, 0.282, 0.4249], ["Si", 0.5017, 0.5494, 0.4274], ["Si", 0.7201, 0.72, 0.4122], ["Si", 0.1256, 0.3691, 0.3843], ["Si", 0.3708, 0.1259, 0.3931], ["Si", 0.1329, 0.8721, 0.393], ["Si", 0.3544, 0.6491, 0.3848], ["Si", 0.6099, 0.3879, 0.3896], ["Si", 0.8679, 0.1325, 0.3844], ["Si", 0.6144, 0.8814, 0.3839], ["Si", 0.8933, 0.6192, 0.3904], ["Si", 0.9987, 0.2499, 0.3419], ["Si", 0.2522, 0.9987, 0.3468], ["Si", 0.007, 0.7525, 0.3466], ["Si", 0.2535, 0.5011, 0.3441], ["Si", 0.4963, 0.2495, 0.3467], ["Si", 0.7488, 0.0014, 0.3431], ["Si", 0.495, 0.7447, 0.3417], ["Si", 0.7489, 0.5016, 0.3457], ["Si", 0.125, 0.125, 0.3013], ["Si", 0.375, 0.375, 0.3013], ["Si", 0.125, 0.625, 0.3013], ["Si", 0.375, 0.875, 0.3013], ["Si", 0.625, 0.125, 0.3013], ["Si", 0.875, 0.375, 0.3013], ["Si", 0.625, 0.625, 0.3013], ["Si", 0.875, 0.875, 0.3013], ["Si", 0.0, 0.0, 0.2582], ["Si", 0.25, 0.25, 0.2582], ["Si", 0.0, 0.5, 0.2582], ["Si", 0.25, 0.75, 0.2582], ["Si", 0.5, 0.0, 0.2582], ["Si", 0.75, 0.25, 0.2582], ["Si", 0.5, 0.5, 0.2582], ["Si", 0.75, 0.75, 0.2582], ["Si", 0.125, 0.375, 0.2152], ["Si", 0.375, 0.125, 0.2152], ["Si", 0.125, 0.875, 0.2152], ["Si", 0.375, 0.625, 0.2152], ["Si", 0.625, 0.375, 0.2152], ["Si", 0.875, 0.125, 0.2152], ["Si", 0.625, 0.875, 0.2152], ["Si", 0.875, 0.625, 0.2152], ["Si", 0.0, 0.25, 0.1722], ["Si", 0.25, 0.0, 0.1722], ["Si", 0.0, 0.75, 0.1722], ["Si", 0.25, 0.5, 0.1722], ["Si", 0.5, 0.25, 0.1722], ["Si", 0.75, 0.0, 0.1722], ["Si", 0.5, 0.75, 0.1722], ["Si", 0.75, 0.5, 0.1722], ["Si", 0.125, 0.125, 0.1291], ["Si", 0.375, 0.375, 0.1291], ["Si", 0.125, 0.625, 0.1291], ["Si", 0.375, 0.875, 0.1291], ["Si", 0.625, 0.125, 0.1291], ["Si", 0.875, 0.375, 0.1291], ["Si", 0.625, 0.625, 0.1291], ["Si", 0.875, 0.875, 0.1291], ["Si", 0.0029, 0.994, 0.0866], ["Si", 0.2444, 0.2606, 0.088], ["Si", 0.9967, 0.5025, 0.0858], ["Si", 0.2566, 0.744, 0.0843], ["Si", 0.5022, 0.9953, 0.0863], ["Si", 0.7512, 0.2488, 0.0846], ["Si", 0.4986, 0.4965, 0.0842], ["Si", 0.7473, 0.7573, 0.0868], ["Si", 0.1151, 0.3745, 0.0414], ["Si", 0.3758, 0.1347, 0.051], ["Si", 0.1303, 0.8718, 0.043], ["Si", 0.3714, 0.6108, 0.0371], ["Si", 0.628, 0.3781, 0.0397], ["Si", 0.876, 0.1129, 0.0433], ["Si", 0.6223, 0.869, 0.0391], ["Si", 0.8767, 0.6397, 0.0451], ["Si", 0.0045, 0.2294, 0.0014], ["Si", 0.2221, 0.0427, 0.0111], ["Si", 0.0304, 0.7251, 0.0001], ["Si", 0.2192, 0.5014, 0.9931], ["Si", 0.5317, 0.2094, 0.0051], ["Si", 0.7436, 0.0048, 0.9966], ["Si", 0.513, 0.7254, 0.9972], ["Si", 0.7323, 0.5411, 0.0036], ["Si", 0.8366, 0.3809, 0.9384], ["O", 0.8045, 0.4841, 0.8115], ["O", 0.2387, 0.4346, 0.9458], ["O", 0.5176, 0.918, 0.5484], ["O", 0.7055, 0.2836, 0.6425], ["Si", 0.3363, 0.5957, 0.5019], ["O", 0.3843, 0.7696, 0.8771], ["O", 0.4195, 0.4336, 0.8081], ["Si", 0.3776, 0.5609, 0.7836], ["O", 0.8337, 0.503, 0.9672], ["Si", 0.9838, 0.529, 0.676], ["O", 0.9837, 0.147, 0.7626], ["Si", 0.5893, 0.3691, 0.902], ["O", 0.3998, 0.1788, 0.8173], ["O", 0.251, 0.8747, 0.669], ["O", 0.2399, 0.3088, 0.7743], ["O", 0.8403, 0.7272, 0.7159], ["O", 0.0019, 0.9839, 0.9103], ["O", 0.8842, 0.1113, 0.5184], ["O", 0.8716, 0.3763, 0.44], ["Si", 0.8855, 0.9641, 0.5095], ["Si", 0.3065, 0.3518, 0.9094], ["Be", 0.1812, 0.4146, 0.4952], ["Si", 0.6892, 0.1675, 0.8492], ["O", 0.692, 0.7688, 0.6486], ["O", 0.3911, 0.7046, 0.5324], ["O", 0.8403, 0.884, 0.8625], ["O", 0.3777, 0.877, 0.452], ["O", 0.9628, 0.5076, 0.5669], ["O", 0.5572, 0.0783, 0.6781], ["O", 0.5892, 0.2427, 0.8757], ["O", 0.6481, 0.1188, 0.997], ["O", 0.1477, 0.2289, 0.7028], ["O", 0.4676, 0.2547, 0.6351], ["O", 0.8629, 0.4411, 0.6751], ["Si", 0.7662, 0.2024, 0.5161], ["O", 0.3141, 0.0157, 0.9716], ["O", 0.2438, 0.4491, 0.7047], ["Si", 0.4829, 0.0556, 0.8063], ["O", 0.7798, 0.9751, 0.9454], ["Si", 0.1282, 0.9122, 0.5474], ["O", 0.3963, 0.8018, 0.6087], ["O", 0.8542, 0.3318, 0.7474], ["O", 0.1633, 0.9842, 0.746], ["O", 0.7491, 0.1147, 0.7287], ["O", 0.0759, 0.2922, 0.5484], ["Si", 0.0724, 0.8497, 0.9171], ["O", 0.4448, 0.7907, 0.9565], ["O", 0.5249, 0.0615, 0.7575], ["O", 0.9604, 0.6383, 0.6417], ["O", 0.3089, 0.2437, 0.5696], ["Si", 0.57, 0.5138, 0.7196], ["O", 0.5897, 0.7034, 0.5751], ["O", 0.6131, 0.0531, 0.8317], ["O", 0.2424, 0.3005, 0.475], ["O", 0.1907, 0.8749, 0.5034], ["O", 0.4404, 0.681, 0.8032], ["Si", 0.033, 0.0096, 0.7708], ["O", 0.6432, 0.4812, 0.8739], ["O", 0.9337, 0.9431, 0.4619], ["O", 0.4484, 0.4003, 0.9129], ["O", 0.4757, 0.1959, 0.9571], ["Si", 0.6149, 0.9942, 0.5197], ["O", 0.9318, 0.2806, 0.9581], ["O", 0.2494, 0.6719, 0.4688], ["O", 0.1647, 0.0558, 0.5554], ["O", 0.2163, 0.8519, 0.9273], ["O", 0.9804, 0.9033, 0.5428], ["Si", 0.3928, 0.3339, 0.5967], ["Si", 0.8469, 0.316, 0.6497], ["Be", 0.1602, 0.537, 0.7406], ["O", 0.924, 0.9324, 0.7476], ["O", 0.3114, 0.4306, 0.6222], ["Be", 0.4617, 0.1761, 0.6775], ["O", 0.8356, 0.7318, 0.5799], ["O", 0.6254, 0.6368, 0.4387], ["O", 0.1073, 0.1197, 0.4446], ["Si", 0.0734, 0.1577, 0.6673], ["O", 0.0731, 0.786, 0.7149], ["O", 0.5555, 0.0191, 0.474], ["Si", 0.1669, 0.1939, 0.5718], ["Si", 0.3749, 0.1046, 0.9366], ["O", 0.9923, 0.7866, 0.9544], ["O", 0.6617, 0.8909, 0.7197], ["O", 0.4172, 0.9922, 0.9057], ["O", 0.0602, 0.4727, 0.4776], ["O", 0.2607, 0.4934, 0.5264], ["O", 0.0342, 0.9644, 0.8192], ["O", 0.8704, 0.4215, 0.8901], ["O", 0.6909, 0.3397, 0.939], ["O", 0.7292, 0.2547, 0.8098], ["Si", 0.8933, 0.6032, 0.5972], ["Si", 0.5822, 0.3611, 0.634], ["O", 0.5637, 0.4579, 0.6716], ["O", 0.8224, 0.3302, 0.5347], ["Si", 0.2625, 0.3026, 0.7237], ["Si", 0.2597, 0.7858, 0.6271], ["Si", 0.9703, 0.8358, 0.8361], ["O", 0.4195, 0.9238, 0.8147], ["O", 0.0592, 0.0124, 0.6739], ["Si", 0.3323, 0.3144, 0.8159], ["O", 0.0321, 0.5562, 0.7224], ["O", 0.2381, 0.6464, 0.6465], ["Si", 0.871, 0.1923, 0.7339], ["Si", 0.6215, 0.0342, 0.7203], ["O", 0.6546, 0.128, 0.5404], ["O", 0.9179, 0.301, 0.6069], ["O", 0.6248, 0.6298, 0.982], ["O", 0.9227, 0.207, 0.6802], ["Si", 0.7032, 0.7624, 0.6996], ["O", 0.1662, 0.8289, 0.5893], ["O", 0.2825, 0.2051, 0.9172], ["O", 0.4465, 0.5294, 0.475], ["O", 0.0867, 0.4511, 0.6488], ["Si", 0.7058, 0.696, 0.6044], ["O", 0.1238, 0.6152, 0.9849], ["O", 0.2325, 0.5767, 0.7776], ["O", 0.4347, 0.5378, 0.7364], ["O", 0.9518, 0.7479, 0.7945], ["O", 0.1159, 0.1322, 0.9896], ["O", 0.6269, 0.6486, 0.717], ["O", 0.1274, 0.1894, 0.622], ["Si", 0.4704, 0.7844, 0.5645], ["Si", 0.2252, 0.5, 0.6544], ["O", 0.7439, 0.9165, 0.5149], ["Si", 0.7525, 0.3776, 0.7817], ["O", 0.6098, 0.7969, 0.8469], ["Si", 0.3651, 0.853, 0.9186], ["Si", 0.9477, 0.7845, 0.7438], ["Si", 0.9469, 0.36, 0.5606], ["O", 0.81, 0.6572, 0.8689], ["O", 0.0561, 0.7779, 0.872], ["Si", 0.4682, 0.7932, 0.8354], ["Si", 0.8549, 0.9959, 0.9014], ["Be", 0.735, 0.77, 0.8608], ["O", 0.8064, 0.1183, 0.8771], ["O", 0.6409, 0.422, 0.7516], ["O", 0.2622, 0.3541, 0.8597], ["O", 0.5268, 0.4019, 0.5872], ["O", 0.7139, 0.2234, 0.4694], ["O", 0.3867, 0.2418, 0.7103], ["Si", 0.7851, 0.5158, 0.8617], ["O", 0.7522, 0.5514, 0.6105], ["Si", 0.1415, 0.9117, 0.7008]]}, "definitions": "The barrier for holes is the channel's valence edge less the insulator's, and that for electrons is the insulator's conduction edge less the channel's. By our own rule, the glass's valence edge passes over one filled level for every 20 anions, which in oxides usually puts it 0.2 to 0.7 eV under the highest, and with nitrogen can put it further. Its conduction edge passes over up to as many empty levels that are spread over fewer than ten atoms.", "run_times": ["r²SCAN and HSE06 on the channel's crystal in our DFT code (8 atoms): 26 s on 16 vCPUs (Intel Xeon).", "melt, quench and vibrations of the glass with PET-MAD, 6 runs (116 atoms): 2,391 to 2,605 s each on 4 vCPUs (AMD EPYC).", "r²SCAN relaxation of the glass in our DFT code, 6 runs (116 atoms): 122 to 390 s each on 16 vCPUs (AMD EPYC, Intel Xeon).", "levels of the glass in our DFT code, once with HSE06 and twice with dielectric-dependent PBE0, 6 runs (116 atoms): 245 to 318 s each on 16 vCPUs (AMD EPYC, Intel Xeon).", "melt and quench of the insulator on the channel with PET-MAD, 10 runs (232 atoms): 1,184 to 1,641 s each on 16 vCPUs (AMD EPYC).", "r²SCAN relaxation of the stack in our DFT code, 10 runs (232 atoms): 97 to 376 s each on 16 vCPUs (AMD EPYC, Intel Xeon)."]}